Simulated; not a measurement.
{"formula": "FeP2", "space_group": "Pnnm", "property": "self-trapping of a carrier as a small polaron", "of": {"carrier": "hole"}, "method": {"name": "r²SCAN supercell at one k-point, searched from several distortions in PBEsol, with the carrier's self-interaction avoided by taking its energy from an orbital of the distorted, neutral cell and its forces from a run with a twentieth of it, and corrected for the cell's size", "program": "VASP 6.6.1, with our DFT code for the permittivities, and pydefect 0.10.1 for the correction", "known_error": "In 34 cases in oxides and halides, of which only three were free holes, it agreed with measurement on whether a carrier traps itself."}, "structure": {"cell": {"a": 4.928, "b": 5.633, "c": 2.718}, "sites": [["Fe", "2a", 0, 0, 0], ["P", "4g", 0.1713, 0.3692, 0]], "relaxed_in": "r²SCAN", "starting_structure": "a calculated one from the Materials Project"}, "values": {"trapping_energy_eV": 0.0}, "ground_state": {"method": "r²SCAN", "program": "our DFT code", "energy_above_hull_meV_per_atom": 0, "magnetic_order": "none"}, "notes_on_the_results": {"notes": ["The supercell has 72 atoms, and its images lie 9.9 Å apart. In that cell, at one mean-value k-point, away from Γ, VASP relaxed four starting distortions with PBEsol, and then with r²SCAN the lowest that stayed localised and the likeliest that didn't. In r²SCAN, at that k-point, the undistorted cell's highest filled orbital is 100% on Fe, counting only what lies within spheres about the atoms.", "No self-trapped hole was found. Held on a bonded pair of Fe that were 2.72 Å apart, it costs 0.10 eV more than a free hole at the valence-band top, and is on the verge of spreading out. So the trapping energy is given as 0. A large polaron, wider than the cell, isn't ruled out.", "A starting distortion around a single atom was calculated for Fe and P. The ions of Fe are kept low-spin, and the method hasn't been tested on them.", "The remaining notes are on the crystal's structure and ground state.", "At its size, the gap in r²SCAN is typically 20 to 40% too narrow, by our tests, and can be under half the real one."]}, "run_times": {"this_property": ["Our DFT code, r²SCAN single point (6 atoms, 108 k-points): 5 s on 4 vCPUs (AMD EPYC).", "Our DFT code, r²SCAN DFPT Γ-point phonons, permittivity and Born charges with their ground state (6 atoms, 320 k-points, further k-points of its own for the field's response): 24 s on 16 vCPUs (AMD EPYC).", "pydefect, finite-size charge corrections, 3 runs: 2 to 4 s each on 4 vCPUs (AMD EPYC), summing to 9 s."]}}